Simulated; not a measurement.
{"formula": "BaZn2Ga2", "space_group": "I4/mmm", "property": "plasma frequency and Fermi velocity", "method": {"name": "r²SCAN", "program": "The DFT code and BoltzTraP2 26.3.1", "known_error": "In our tests on 28 metals, its plasma frequencies missed the measured ones by 13% in the median and were mostly too high, most of all in the magnets Fe and FeSn, at 1.7 and 2.6 times the measured."}, "notes": ["BoltzTraP2 interpolated the bands from 444 irreducible k-points. The sums over the Fermi surface are at 300 K, without spin–orbit coupling. The plasma frequency is Drude's, unscreened. All electrons are taken to have one mean free path λ, which isn't calculated. Correlations that make electrons heavier are left out.", "The remaining notes are on the crystal's structure and ground state.", "Another structure of this formula, one from OQMD in space group I4/mmm too but with its atoms arranged differently, lies 33 meV per atom below the crystal."], "structure": {"cell": {"a": 4.455, "c": 11.089}, "sites": [["Ba", "2a", 0, 0, 0], ["Zn", "4e", 0, 0, 0.3785], ["Ga", "4d", 0, 0.5, 0.25]], "relaxed_in": "r²SCAN", "starting_structure": "a calculated one from the Open Quantum Materials Database"}, "values": {"plasma_frequency_eV": 5.72, "rms_fermi_velocity_1e5_m_per_s": 8.03, "resistivity_times_mean_free_path_1e-16_ohm_m2": 12.6, "lowest_plasma_frequency_eV": 4.55, "highest_plasma_frequency_eV": 6.22, "resistivity_times_mean_free_path_along_best_axis_1e-16_ohm_m2": 10.7, "resistivity_times_mean_free_path_along_worst_axis_1e-16_ohm_m2": 19.5}, "ground_state": {"method": "r²SCAN", "program": "dft", "energy_above_hull_meV_per_atom": 54, "magnetic_order": "none"}, "notes_on_the_results": {"notes": ["The plasma frequency is 6.22 eV in the ab plane and 4.55 along c, with a root mean square of 5.72. On their own k-mesh, these sums have 0.43 states per eV and atom at the Fermi level.", "The resistivity times λ is 10.7 × 10⁻¹⁶ Ω m² in the ab plane and 19.5 along c, with a harmonic mean of 12.6."]}, "run_times": {"this_property": ["r²SCAN single point with band energies, 4 runs (5 atoms, 400 k-points): from 12 s (bands at 89 k-points) to 21 s (bands at 320 k-points) on 4 vCPUs (AMD EPYC), summing to 67 s.", "r²SCAN single point with band energies (5 atoms, 400 k-points, bands at 444 k-points): 8 s on 16 vCPUs (AMD EPYC).", "BoltzTraP2, band interpolation and Boltzmann transport, 3 runs (5 atoms, 3 bands): from 6 s (444 irreducible k-points) to 8 s (180 irreducible k-points) on 4 vCPUs (AMD EPYC), summing to 22 s.", "Together these used 8.1 vCPU-minutes."]}}